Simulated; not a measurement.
{"formula": "Sc6IrCu5", "space_group": "Cmmm", "property": "orbital make-up of the electronic states", "method": {"name": "r²SCAN, with Löwdin's projections of the states", "program": "our DFT code", "known_error": "In our tests on 61 crystals, our DFT code and VASP agreed within 0.05 eV on a centre and 1 point on a share nine times in ten, but another choice of orbitals often changes a share by 10 to 60% of itself, and typically moves a centre by 0.1 eV, or by 0.3 for an early metal's d and 0.7 for a metal's p."}, "notes": ["Our DFT code projects the states on free atoms' orbitals, made orthogonal by Löwdin's method, and our own script averages over energy, so counts and shares are approximate.", "A shell's centre is the mean energy of the middle 80% of its filled states, over all its element's atoms, and its marks are the means around their 10% and 90% points. Its count includes its share of the bonds, so a formally empty shell has one too.", "Energies are from the Fermi level, and states are counted down to −12 eV, or −17 for Sc 3d. A shell may have gaps between its marks, so its centre is a mean and needn't be a level. Weight in a distant band can pull a mark far out, and the centre too.", "Densities of states are of both spins, and are converged to about 5%, except beside narrow peaks and in dips. Those at the Fermi level are averaged over about 0.1 eV, so beside a steep edge they take in its tail.", "The rest of the states lies in shells that aren't named, such as most elements' outer s, or in no orbital, as between the atoms. Most metals' empty p shells aren't projected on, so their neighbours' counts and shares take in part of that weight.", "The d shell of Sc is wide enough to take in part of the neighbours' states, so its weight in the filled states and at the Fermi level can be too high.", "These states are calculated without spin–orbit coupling, which would split Ir 5d."], "structure": {"cell": {"a": 4.578, "b": 13.769, "c": 6.438}, "sites": [["Sc", "4k", 0, 0, 0.2471], ["Sc", "8n", 0, 0.3346, 0.2488], ["Ir", "2b", 0.5, 0, 0], ["Cu", "2c", 0.5, 0, 0.5], ["Cu", "4i", 0, 0.1657, 0], ["Cu", "4j", 0, 0.1638, 0.5]], "relaxed_in": "r²SCAN", "starting_structure": "a calculated one from the Alexandria database"}, "values": {"filled_shells": {"Sc 3d": {"electrons_per_atom": 1.9, "centre_eV": -2.07, "lower_mark_eV": -4.2, "upper_mark_eV": -0.3}, "Ir 5d": {"electrons_per_atom": 8.1, "centre_eV": -2.98, "lower_mark_eV": -4.1, "upper_mark_eV": -1.9}, "Cu 3d": {"electrons_per_atom": 9.7, "centre_eV": -3.32, "lower_mark_eV": -3.8, "upper_mark_eV": -2.6}}, "states_at_the_fermi_level_per_eV_per_atom": 0.65, "mean_states_per_eV_per_atom_in_ranges_from_the_fermi_level": {"−1.5 to 0 eV": 0.55, "−0.3 to 0 eV": 0.67, "0 to 0.3 eV": 0.6, "0 to 1.5 eV": 0.72}, "shares_at_the_fermi_level_percent": {"Sc 3d": 57, "Cu 3d": 8, "Ir 5d": 3, "the rest": 32}, "states_at_the_fermi_level_per_eV_per_atom_of_its_element": {"Sc 3d": 0.75, "Ir 5d": 0.2, "Cu 3d": 0.12}}, "ground_state": {"method": "r²SCAN", "program": "our DFT code", "energy_above_hull_meV_per_atom": 3, "magnetic_order": "none"}, "notes_on_the_results": {"notes": ["Within 1.5 eV of the Fermi level the density of states, per eV and atom and averaged over about 0.1 eV, is highest (1.30) at +0.75 eV. It stays above half of that from +0.33 to +0.93 eV. Within 1.5 eV of the Fermi level it is lowest (0.27) at −1.45 eV."]}, "run_times": {"this_property": ["Our DFT code, r²SCAN single point with density of states (12 atoms, 384 k-points, 2,250-point k-mesh for the density of states): 52 s on 16 vCPUs (AMD EPYC)."]}}